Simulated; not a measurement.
{"formula": "Ba2PrPaO6", "space_group": "P2_1/c", "property": "effective masses", "method": {"name": "r²SCAN without spin–orbit coupling or phonons, as the bare bands' conductivity masses, averaged over each edge's carriers at 300 K", "program": "Our DFT code and BoltzTraP2 26.3.1"}, "notes": ["A carrier's mass is the harmonic mean over directions.", "The distance to the next band is the least at one k-point, among the states within 0.1 eV of the edge.", "A density-of-states mass gives the effective density of states at 300 K, and can lie under the conductivity mass where a band isn't parabolic.", "Real 4f levels, which are left out, can lie within the gap, and then take the place of a band edge.", "Values are capped at 50 mₑ. A heavier mass is only rough, and the interpolation's noise can make it far too light.", "In reality an actinide's 5f bands are much changed by spin–orbit coupling and by correlation, which are left out, so the figures for any edge that is made of them are only a rough guide.", "Coordinates of k are in the reciprocal axes of the conventional cell.", "The remaining notes are on the crystal's structure and ground state.", "Few compounds of Pa have been made, so a missing competing phase is likelier than usual.", "Pr is calculated as trivalent, with its 4f electrons held in the core, so their moment and levels are left out. Its PAW file is pslibrary's, regenerated with an added f projector that was set by agreement with VASP.", "Pr's filled 4f level can really lie above the anions' bands, and narrow the gap greatly.", "Where empty 5f levels set the gap, that in r²SCAN can be far narrower than a hybrid functional's, and we haven't tested it against measurement.", "With spin–orbit coupling a gap in r²SCAN is usually too narrow, so it needn't be nearer the real one than the gap without.", "The ground state's values with spin–orbit coupling are our DFT code's without it, plus the changes that VASP finds in r²SCAN, since our DFT code can't add it with our PAW files that hold 4f electrons in the core."], "caution": "Some of these results are doubtful; see the notes after them.", "structure": {"cell": {"a": 6.292, "b": 6.326, "c": 10.884, "beta": 125.16}, "sites": [["Ba", "4e", 0.2586, 0.0297, 0.7499], ["Pr", "2a", 0, 0, 0], ["Pa", "2d", 0.5, 0, 0.5], ["O", "4e", 0.1745, 0.0257, 0.2625], ["O", "4e", 0.272, 0.7023, 0.0456], ["O", "4e", 0.348, 0.2251, 0.0494]], "relaxed_in": "r²SCAN", "starting_structure": "a calculated one from the Alexandria database"}, "values": {"electron_mass_mₑ": 37, "electron_masses_by_direction_mₑ": {"at 15° from the normal to the bc plane": 23, "along b": "over 50", "at 15° from c": "over 50"}, "electron_density_of_states_mass_mₑ": 14, "effective_density_of_conduction_states_at_300_K_per_cm3": 1.3e+21, "conduction_bottom_at": "zone-boundary point k = (0.5, 0, 0)", "distance_to_the_next_conduction_band_eV": 0.0, "hole_mass_mₑ": 1.9, "hole_masses_by_direction_mₑ": {"along b": 1.7, "at 3° from a": 1.8, "at 3° from the normal to the ab plane": 2.3}, "hole_density_of_states_mass_mₑ": 4.7, "effective_density_of_valence_states_at_300_K_per_cm3": 2.5e+20, "valence_top_at": "Γ", "distance_to_the_next_valence_band_eV": 0.0}, "ground_state": {"method": "r²SCAN", "program": "our DFT code", "energy_above_hull_meV_per_atom": 0, "magnetic_order_without_4f_moments": "none"}, "notes_on_the_results": {"notes": ["Electrons, whose edge lies at the zone-boundary point k = (0.5, 0, 0): 22.8 mₑ at 15° from the normal to the bc plane, 52 along b and 53 at 15° from c, with a harmonic mean of 36.5. Their density-of-states mass, with all bands and valleys, is 14.2 mₑ. At the edge's own wavevector, the next band lies 0.05 eV higher. Among the states within 0.1 eV of the edge, that vertical distance falls to zero.", "The remaining notes are on the crystal's structure and ground state.", "The ground state's band edges weren't searched for again with spin–orbit coupling, so its gap with that may be too wide."], "on_the_method": {"known_error": "We have no test on bands as narrow as its electrons', whose masses depend strongly on the functional, and whose real carriers often hop as small polarons."}}, "run_times": {"this_property": ["Our DFT code, r²SCAN single point with band energies, 6 runs (20 atoms, 36 k-points): from 9 s (bands at 48 k-points) to 40 s (bands at 320 k-points) on 16 vCPUs (Intel Xeon), summing to 3.1 min.", "BoltzTraP2, band interpolation and Boltzmann transport (20 atoms, 12 bands, 824 irreducible k-points): 26 s on 4 vCPUs (AMD EPYC).", "Together these used 51 vCPU-minutes."]}}